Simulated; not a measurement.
{"formula": "Cd4P2I3", "space_group": "Pbca", "property": "the band gap in LAK, TASK, mTASK or HLE17, semilocal stand-ins for a hybrid", "method": {"name": "a meta-GGA made for gaps, starting from the crystal as relaxed in r²SCAN+rVV10", "program": "VASP 6.6.1", "settings": {"functional": "HLE17"}, "run_in": "HLE17", "in_general": "Each meta-GGA is self-consistent on the ground state's structure and magnetic order, without spin–orbit coupling. Against measured gaps, our mean signed errors for s–p semiconductors and for insulators over 4.5 eV were: TASK +0.1 and −0.5 eV, mTASK +0.4 and +0.5, LAK −0.2 and −2.4, HLE17 −0.3 and −1.7, and r²SCAN −0.6 and −2.5. All were low for oxides with empty d shells, and TASK averaged −0.7 in oxides and fluorides. VASP gives the levels, and our own scripts find the band edges. Any check in GPAW calls Libxc through a wrapper of our own for LAK and HLE17, and makes some of its PAW files afresh.", "caveats": ["HLE17's authors scaled its exchange and correlation empirically, partly to match semiconductors' measured band gaps, and this crystal may have been among those used."]}, "structure": {"cell": {"a": 12.62, "b": 12.927, "c": 12.706}, "sites": [["Cd", "8c", 0.0418, 0.2142, 0.0709], ["Cd", "8c", 0.0879, 0.0614, 0.791], ["Cd", "8c", 0.0941, 0.516, 0.9288], ["Cd", "8c", 0.203, 0.5908, 0.5759], ["P", "8c", 0.0531, 0.5467, 0.4515], ["P", "8c", 0.0957, 0.1026, 0.5971], ["I", "8c", 0.0628, 0.7468, 0.6756], ["I", "8c", 0.1842, 0.0765, 0.2457], ["I", "8c", 0.2472, 0.6808, 0.9288]], "relaxed_in": "r²SCAN+rVV10", "starting_structure": "a measured one from the Crystallography Open Database"}, "values": {"band_gap_in_HLE17_in_eV": 1.94, "excess_of_the_least_direct_gap_over_the_band_gap_in_HLE17_in_eV": 0}, "notes_on_the_results": {"notes": ["Band gap in HLE17, by VASP, on the structure that r²SCAN+rVV10 gave: 1.94 eV, direct, at Γ.", "Band gap in r²SCAN+rVV10 itself, by our DFT code in the ground state: 1.98 eV, direct, at Γ."]}, "run_times": {"this_calculation": ["VASP, HLE17 ground state and band-edge search (72 atoms, 4 k-points): 2.7 h on 60 vCPUs (Intel Xeon)."]}}